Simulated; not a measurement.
{"formula": "CN", "space_group": "Pnnm", "property": "Seebeck coefficient against doping and temperature", "of": {"carriers": "holes"}, "method": {"name": "Boltzmann equation at a constant relaxation time, on r²SCAN's bands with spin–orbit coupling", "program": "The DFT code and BoltzTraP2 26.3.1", "known_error": "In our only tests with gaps over 1 eV in r²SCAN, on three oxides and TiCoSb, whose gaps reach 2.2 eV, it fell short of all 14 measured coefficients, typically by a third."}, "notes": ["BoltzTraP2 interpolated the bands from 489 k-points that symmetry leaves distinct, and misses further points near the edges by about 1 meV.", "Each mass is that of one parabolic band with as many holes and the same conductivity or Seebeck coefficient.", "The values without an axis are for grains of all orientations side by side.", "While one sign of carrier conducts, the coefficient depends on how the relaxation time changes with energy, and not on its length. The second set of values has scattering in proportion to the density of states, which in doped crystals missed measurements by more, nearly always falling short, and sometimes had the wrong sign.", "The highest power factor is sought among the dopings of 10¹⁷ to 10²¹ per cm³ that give the coefficient the carriers' own sign, and leave the Fermi level within 0.5 eV of the gap.", "Doping only moves the Fermi level in the static crystal's bands, which is crude at 10²¹ per cm³. Phonon drag and polarons are left out, and whether the crystal can be so doped or so heated isn't calculated.", "The remaining notes are on the crystal's structure and ground state.", "The gap in r²SCAN is typically 20 to 30% too narrow, by our tests."], "values": {"net_doping_per_cm3": [1e+18, 1e+19, 1e+20, 1e+21], "seebeck_coefficient_microvolt_per_K": {"300 K": [448, 255, 92, 21], "600 K": [538, 341, 157, 42], "900 K": [590, 393, 203, 68]}, "seebeck_coefficient_with_scattering_by_density_of_states_microvolt_per_K": {"300 K": [399, 209, 63, 5], "600 K": [489, 293, 116, 10], "900 K": [539, 342, 155, 17]}, "seebeck_coefficient_by_axis_microvolt_per_K": {"a": {"300 K": [448, 254, 92, 19], "600 K": [537, 340, 156, 39], "900 K": [588, 391, 201, 63]}, "b": {"300 K": [447, 254, 91, 19], "600 K": [536, 339, 155, 39], "900 K": [587, 390, 200, 64]}, "c": {"300 K": [454, 260, 98, 28], "600 K": [548, 351, 168, 56], "900 K": [606, 408, 219, 87]}}, "conductivity_over_relaxation_time_1e18_per_ohm_m_s": {"300 K": [0.045, 0.45, 4.3, 33], "600 K": [0.043, 0.43, 4.2, 33], "900 K": [0.041, 0.41, 4.0, 32]}, "conductivity_over_relaxation_time_by_axis_1e18_per_ohm_m_s": {"a": {"300 K": [0.046, 0.46, 4.4, 32], "600 K": [0.044, 0.44, 4.2, 32], "900 K": [0.042, 0.42, 4.0, 31]}, "b": {"300 K": [0.072, 0.72, 6.8, 49], "600 K": [0.068, 0.68, 6.6, 48], "900 K": [0.064, 0.64, 6.2, 46]}, "c": {"300 K": [0.018, 0.18, 1.8, 19], "600 K": [0.018, 0.18, 1.8, 19], "900 K": [0.018, 0.18, 1.8, 18]}}, "fermi_level_below_the_valence_band_top_eV": {"300 K": [-0.07, 0.0, 0.1, 0.46], "600 K": [-0.2, -0.07, 0.08, 0.45], "900 K": [-0.34, -0.16, 0.05, 0.43]}, "conductivity_mass_in_electron_masses": {"300 K": [0.62, 0.62, 0.65, 0.84], "600 K": [0.65, 0.65, 0.67, 0.86], "900 K": [0.68, 0.68, 0.7, 0.89]}, "seebeck_mass_in_electron_masses": {"300 K": [0.7, 0.71, 0.71, 0.69], "600 K": [0.7, 0.7, 0.71, 0.71], "900 K": [0.71, 0.71, 0.71, 0.78]}, "highest_power_factor_over_relaxation_time_1e10_W_per_m_K2_s": {"300 K": 4.0, "600 K": 10, "900 K": 18}, "doping_at_that_power_factor_per_cm3": {"300 K": 5e+19, "600 K": 1e+20, "900 K": 2e+20}, "seebeck_coefficient_at_that_power_factor_microvolt_per_K": {"300 K": 136, "600 K": 142, "900 K": 145}, "gap_of_these_bands_eV": 4.13}, "structure": {"cell": {"a": 3.933, "b": 5.293, "c": 2.363}, "sites": [["C", "4g", 0.0493, 0.1458, 0], ["N", "4g", 0.2572, 0.6917, 0]], "relaxed_in": "r²SCAN", "starting_structure": "a calculated one from the Materials Cloud three-dimensional crystals database, as copied in the data set Massive Atomic Diversity"}, "ground_state": {"method": "r²SCAN", "program": "dft", "energy_above_hull_meV_per_atom": 405, "magnetic_order": "none"}, "notes_on_the_results": {"notes": ["The bands have a gap of 4.13 eV, against a gap of 4.13 eV without spin–orbit coupling.", "Within 0.3 eV of their top, the valence bands have maxima at Γ (one valley)."]}, "run_times": {"this_property": ["r²SCAN+SOC single point with band energies, 3 runs (8 atoms, 168 k-points): from 8 s (bands at 204 k-points) to 11 s (bands at 181 k-points) on 16 vCPUs (Intel Xeon), summing to 28 s.", "BoltzTraP2, band interpolation and Boltzmann transport (8 atoms, 5 bands, 489 irreducible k-points): 12 s on 4 vCPUs (Intel Xeon).", "BoltzTraP2, band interpolation and search for valleys (8 atoms, 5 bands, 489 irreducible k-points): 7 s on 4 vCPUs (Intel Xeon).", "Together these used 8.7 vCPU-minutes."]}}